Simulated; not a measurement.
{"formula": "CeRuIn2", "space_group": "Cmcm", "property": "electric field gradients and quadrupole couplings", "method": {"name": "r²SCAN", "program": "dft", "known_error": "In our tests on 74 crystals, 83 quadrupole couplings of various elements lay typically 10% from the measured ones, and within 25% four times in five, though small ones can be far off."}, "notes": ["The gradients are for atoms at rest. Vzz is the tensor's principal value of largest size. A coupling is the size of eQVzz/h, for the isotope's tabulated quadrupole moment Q (Stone, IAEA, INDC(NDS)-0833, 2021).", "Spin–orbit coupling is left out, which can move the gradients at and beside Ce and In. In our tests it moved some heavy elements' by next to nothing, and Bi's in Bi₂Se₃ by over half.", "The remaining notes are on the crystal's structure and ground state.", "r²SCAN leaves the 4f electron of trivalent Ce at the Fermi level, which can make an insulator a metal. A partly filled 4f shell has several states in r²SCAN, and a calculation can end in one that is up to 0.1 eV per atom above the lowest."], "caution": "Some of these results are doubtful; see the notes after them.", "values": {"sites": {"Ce": {"Vzz_1e21_V_per_m2": null}, "Ru": {"Vzz_1e21_V_per_m2": 20.0, "asymmetry": 0.14, "isotope": "101Ru", "quadrupole_coupling_size_MHz": 223, "highest_NQR_line_MHz": 66.6}, "In": {"Vzz_1e21_V_per_m2": 4.62, "asymmetry": 0.37, "Vzz_axis": "at 89° to its shortest bond (to Ru)", "isotope": "115In", "quadrupole_coupling_size_MHz": 86.3, "highest_NQR_line_MHz": 14.2}}}, "structure": {"cell": {"a": 4.779, "b": 9.811, "c": 7.664}, "sites": [["Ce", "4c", 0, 0.0564, 0.25], ["Ru", "4c", 0, 0.8326, 0.25], ["In", "8f", 0, 0.3508, 0.0447]], "relaxed_in": "r²SCAN", "starting_structure": "a calculated one from the Alexandria database"}, "ground_state": {"method": "r²SCAN", "program": "dft", "energy_above_hull_meV_per_atom": 0, "magnetic_order": "none"}, "notes_on_the_results": {"notes": ["In 10²¹ V/m², Vzz comes out as +12.1 (asymmetry 0.36) at Ce. That isn't given as a value, since the f shell may be partly filled, and this calculation can't be relied on for which of its orbitals are filled.", "By Löwdin's projections, In's p orbital along the axis of Vzz holds 0.70 electrons, and the two across it 0.73 each on average. These counts move charge from anions to cations, so they compare only between sites with like neighbours, and to about 0.03 electron. In our tests an imbalance of under 0.2 electron followed the gradient poorly.", "At Ru, a coarser mesh of k-points may change the gradient by up to a quarter, or by 0.04 × 10²¹ V/m² where it is small."]}, "run_times": {"this_property": ["r²SCAN single point with electric field gradients, 2 runs (8 atoms): 89 s (1,296 k-points) and 2.3 min (2,592 k-points) on 16 vCPUs (Intel Xeon).", "r²SCAN single point (8 atoms, 540 k-points): 2.1 min on 4 vCPUs (Intel Xeon).", "Together these used 69 vCPU-minutes."]}}